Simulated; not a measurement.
{"formula": "C20H13Cl2N3", "space_group": "P-1", "property": "effective masses", "method": {"name": "r²SCAN+rVV10 without spin–orbit coupling or phonons, as the bare bands' conductivity masses, averaged over each edge's carriers at 300 K", "program": "The DFT code and BoltzTraP2 26.3.1"}, "notes": ["A carrier's mass is the harmonic mean over directions.", "The distance to the next band is the least at one k-point, among the states within 0.1 eV of the edge.", "Coordinates of k are in the reciprocal axes of the conventional cell.", "The remaining notes are on the crystal's structure and ground state.", "In a crystal of molecules, the gap in r²SCAN+rVV10 was typically 35 to 45% narrower than by G₀W₀ in our tests."], "structure": {"cell": {"a": 5.716, "b": 11.703, "c": 12.437, "alpha": 107.68, "beta": 91.06, "gamma": 91.51}, "sites": [["C", "2i", 0.0053, 0.283, 0.0358], ["C", "2i", 0.022, 0.1663, 0.7124], ["C", "2i", 0.0598, 0.1422, 0.1381], ["C", "2i", 0.0803, 0.2148, 0.5086], ["C", "2i", 0.1155, 0.8497, 0.4747], ["C", "2i", 0.1436, 0.2393, 0.106], ["C", "2i", 0.1472, 0.8741, 0.3732], ["C", "2i", 0.1613, 0.9101, 0.8959], ["C", "2i", 0.2198, 0.2325, 0.6981], ["C", "2i", 0.2154, 0.7698, 0.0022], ["C", "2i", 0.2469, 0.2558, 0.5951], ["C", "2i", 0.2682, 0.5295, 0.3113], ["C", "2i", 0.2975, 0.8652, 0.9663], ["C", "2i", 0.2801, 0.4464, 0.3705], ["C", "2i", 0.3431, 0.6142, 0.7075], ["C", "2i", 0.352, 0.5307, 0.7665], ["C", "2i", 0.3532, 0.7298, 0.083], ["C", "2i", 0.4005, 0.2684, 0.7876], ["C", "2i", 0.4545, 0.5409, 0.2445], ["C", "2i", 0.4745, 0.3753, 0.3617], ["H", "2i", 0.0029, 0.1454, 0.7908], ["H", "2i", 0.0703, 0.3574, 0.0086], ["H", "2i", 0.1044, 0.2294, 0.4276], ["H", "2i", 0.1206, 0.5873, 0.3183], ["H", "2i", 0.1379, 0.4381, 0.4245], ["H", "2i", 0.1949, 0.672, 0.717], ["H", "2i", 0.224, 0.9851, 0.8691], ["H", "2i", 0.2113, 0.5205, 0.8204], ["H", "2i", 0.3002, 0.9255, 0.3623], ["H", "2i", 0.3163, 0.2782, 0.1339], ["H", "2i", 0.4021, 0.3036, 0.5809], ["H", "2i", 0.4693, 0.9048, 0.9954], ["H", "2i", 0.5158, 0.69, 0.5928], ["N", "2i", 0.2947, 0.6309, 0.1096], ["N", "2i", 0.46, 0.2063, 0.8565], ["N", "2i", 0.4539, 0.6329, 0.1918], ["Cl", "2i", 0.2406, 0.0824, 0.2197], ["Cl", "2i", 0.3193, 0.9028, 0.585]], "relaxed_in": "r²SCAN+rVV10", "starting_structure": "a measured one from the Crystallography Open Database"}, "values": {"electron_mass_mₑ": 5.8, "electron_masses_by_direction_mₑ": {"at 17° from [1−11]": 3.2, "at 30° from [110]": 6.5, "at 9° from [1−1−1]": 20}, "electron_density_of_states_mass_mₑ": 6.3, "effective_density_of_conduction_states_at_300_K_per_cm3": 4e+20, "conduction_bottom_at": "near k = (0.45, 0.25, −0.3)", "distance_to_the_next_conduction_band_eV": 0.01, "hole_mass_mₑ": 3.1, "hole_masses_by_direction_mₑ": {"at 17° from [101]": 1.1, "at 24° from [10−1]": 12, "at 4° from the normal to the ac plane": 41}, "hole_density_of_states_mass_mₑ": 4.3, "effective_density_of_valence_states_at_300_K_per_cm3": 2.2e+20, "valence_top_at": "Γ", "distance_to_the_next_valence_band_eV": 0.06}, "ground_state": {"method": "r²SCAN+rVV10", "program": "dft", "energy_above_hull_meV_per_atom": 290, "magnetic_order": "none"}, "notes_on_the_results": {"notes": ["The remaining notes are on the crystal's structure and ground state.", "Its volume ends 7% smaller than in the measured structure from which it began. The calculation leaves out thermal and zero-point expansion."], "on_the_method": {"known_error": "We have no test on crystals of molecules or on bands as narrow as its electrons' and holes', whose masses depend strongly on the functional, and whose real carriers often hop as small polarons."}}, "run_times": {"this_property": ["r²SCAN+rVV10 single point with band energies, 6 runs (76 atoms, 16 k-points): from 18 s (bands at 1 k-point) to 3.1 min (bands at 320 k-points) on 16 vCPUs (Intel Xeon), summing to 12 min.", "BoltzTraP2, band interpolation and Boltzmann transport (76 atoms, 7 bands, 548 irreducible k-points): 6 s on 4 vCPUs (AMD EPYC).", "Together these used 3.1 vCPU-hours."]}}